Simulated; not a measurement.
{"formula": "SrCu2O4", "space_group": "I4_1/a", "property": "surface energy and band edges", "of": {"face": "(1 1 0)", "terminations": ["O, with Sr at 0.50 Å beneath it as cut", "O, with 2 Cu at 0.64 Å beneath it as cut"]}, "method": {"name": "r²SCAN on a slab", "program": "dft"}, "notes": ["The cut isn't flat, but goes round some atoms.", "The cut breaks 15.1 Sr–O (2.54 to 2.60 Å) and 5.0 Cu–O (1.83 Å) bonds per nm², for the two new faces together.", "The slab's two sides differ, so its energy and stress are their means, and any pair of numbers is in the order of the terminations.", "The slab is bare and stoichiometric. A learned potential (PET-OMat) chose its cut.", "The remaining notes are on the crystal's structure and ground state.", "In our tests on oxides and fluorides of Cu or Ag that is beyond divalent, the gap in r²SCAN was typically 45 to 65% narrower than HSE06's, which may itself be too wide."], "caution": "Some of these results are doubtful; see the notes after them.", "structure": {"origin_choice": 2, "cell": {"a": 5.954, "c": 9.464}, "sites": [["Sr", "4a", 0, 0.25, 0.125], ["Cu", "8d", 0, 0, 0.5], ["O", "16f", 0.1426, 0.0103, 0.3283]], "relaxed_in": "r²SCAN", "starting_structure": "a calculated one, made by putting other elements into a structure from the Materials Project or the Crystallography Open Database and relaxing it with the learned potential PET-OMat", "slab": {"atoms": 70, "thickness_A": 21.1, "surface_cell": {"a": 6.33, "b": 6.33, "gamma": 96.7}}}, "values": {"mean_surface_energy_J_per_m2": null, "ionisation_energy_eV": null, "electron_affinity_eV": null}, "ground_state": {"method": "r²SCAN", "program": "dft", "energy_above_hull_meV_per_atom": 0, "magnetic_order": "none"}, "notes_on_the_results": {"notes": ["As cut, the slab has an electric field inside, from a polar cut or from charge that passes between its sides, and it wasn't relaxed. Another termination of this face needn't have one. Such a field tilts a slab's levels, and makes its energy depend on its thickness. So its figures are unreliable, and none is given as a value."], "on_the_method": {"known_error": "None applies, since it gives no value."}}, "run_times": {"this_property": ["The learned potential PET-OMat, first guess at the structure, which DFT may not use (14 atoms): 8 s on 4 vCPUs (Intel Xeon).", "The learned potential PET-OMat, screening and relaxations of candidate slabs, 3 runs (at most 128 atoms): from 2.2 min (1 face) to 7.5 min (12 faces) on 16 vCPUs (Intel Xeon), summing to 12 min.", "r²SCAN relaxation in a fixed cell, 9 runs (cell with vacuum): from 50 s (84 atoms, 6 k-points, 4 steps) to 4.4 min (140 atoms, 18 k-points, 5 steps) on 16 vCPUs (AMD EPYC), summing to 23 min.", "r²SCAN single point, 25 runs: from 11 s (28 atoms, 40 k-points) to 9.5 min (112 atoms, 50 k-points, cell with vacuum) on 16 vCPUs (AMD EPYC), summing to 51 min.", "r²SCAN single point, 3 runs: from 12 s (14 atoms, 96 k-points) to 25 s (28 atoms, 96 k-points) on 4 vCPUs (AMD EPYC), summing to 50 s.", "r²SCAN single point with band energies, 4 runs (cell with vacuum): from 2.5 min (112 atoms, 15 k-points, bands at 17 k-points) to 9.3 min (140 atoms, 12 k-points, bands at 14 k-points) on 16 vCPUs (AMD EPYC), summing to 25 min.", "r²SCAN single point with band energies, 2 runs (14 atoms, bands at 1 k-point): 6 s (4×4×4 k-mesh) and 10 s (5×5×5 k-mesh) on 4 vCPUs (AMD EPYC).", "HSE06 single point with band energies (14 atoms, 5×5×5 k-mesh, bands at 1 k-point): 35 s on 16 vCPUs (AMD EPYC).", "HSE06 single point, 4 runs (84 atoms, cell with vacuum): from 45 min (6 k-points) to 2.9 h (8 k-points) on 32 vCPUs (AMD EPYC), summing to 5.2 h.", "Together these used 196 vCPU-hours.", "These runs were for 7 cuts of its faces together."]}}